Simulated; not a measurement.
{"formula": "Cu(BF4)2", "space_group": "C2/m", "property": "Bader charges", "method": {"name": "r²SCAN+U+rVV10 (U = 3 eV on Cu), with Bader's analysis of the density", "program": "our DFT code", "known_error": "In our tests on over 100 crystals, our DFT code's and VASP's mean charges of an element differed by 0.01 e in the median, and by about 0.3 e at most, in perchlorates, where our DFT code's match a calculation with all the electrons."}, "notes": ["A Bader charge is not an oxidation state: in a salt it's usually smaller, and in an alloy it also counts how the atoms share the space.", "Our own script averages the atoms' charges, and gives any maximum of the density on a bond between two like atoms of a non-metal or metalloid to those atoms.", "The remaining notes are on the crystal's structure and ground state.", "In our tests on five chlorides and bromides, the gap in r²SCAN with a U was up to 1.5 eV too narrow. We have tested no fluoride, whose gap may be several eV too narrow.", "r²SCAN+U+rVV10 can choose the wrong magnetic order, or give one to a crystal that really has none."], "caution": "The crystal's structure or ground state is in some doubt; see the notes after the results.", "values": {"mean_charges_e": {"Cu": 1.51, "B": 2.52, "F": -0.82}, "mean_basin_volumes_Å3": {"Cu": 9.6, "B": 1.0, "F": 13.7}}, "structure": {"cell": {"a": 9.395, "b": 5.882, "c": 4.593, "beta": 103.74}, "sites": [["Cu", "2a", 0, 0, 0], ["B", "4i", 0.1966, 0, 0.6627], ["F", "4i", 0.1615, 0, 0.3352], ["F", "4i", 0.343, 0, 0.7599], ["F", "8j", 0.1264, 0.189, 0.7567]], "relaxed_in": "r²SCAN+U+rVV10 (U = 3 eV on Cu)", "starting_structure": "a calculated one from the Alexandria database"}, "ground_state": {"method": "r²SCAN+U+rVV10", "program": "our DFT code", "energy_above_hull_meV_per_atom": 35, "magnetic_order": "antiferromagnetic", "kind_of_order_is_decided_in_this_method": false}, "notes_on_the_results": {"notes": ["The remaining notes are on the crystal's structure and ground state.", "The magnetic order is undecided, since the lowest states are too close to rank with confidence.", "The gap depends on the order: in r²SCAN+U+rVV10 and on the same k-points, another state, with a net moment of 1.0 μB per formula unit, has a gap that is 0.10 eV narrower."]}, "run_times": {"this_property": ["Our DFT code, r²SCAN+U+rVV10 single point with Bader charges (22 atoms, 192 k-points, spin-polarised): 55 s on 16 vCPUs (AMD EPYC)."]}}